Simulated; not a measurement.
{"formula": "CrW3(PO4)6", "space_group": "P1", "property": "effective masses", "method": {"name": "r²SCAN+U without spin–orbit coupling or phonons, as the bare bands' conductivity masses, averaged over each edge's carriers at 300 K", "program": "The DFT code and BoltzTraP2 26.3.1"}, "notes": ["A carrier's mass is the harmonic mean over directions.", "The distance to the next band is the least at one k-point, among the states within 0.1 eV of the edge.", "A density-of-states mass is that of one band with both spins which would hold as many carriers.", "Spin–orbit coupling on its heavy atoms can change the masses markedly.", "The moments are held in their order, which a real crystal may have lost at 300 K. Another order, even of nearly the same energy, can halve or double a heavy mass.", "These masses can depend strongly on the U, and with the same U two codes differed by a quarter in one of our tests. Real carriers in such a crystal may hop as small polarons, which are left out.", "Coordinates of k are in the reciprocal axes of the conventional cell.", "The remaining notes are on the crystal's structure and ground state.", "The gap in r²SCAN+U may be too narrow, but a U on Mo or W can also open a gap in a crystal that is really a metal.", "The magnetic orders were compared without spin–orbit coupling, which is strong on W, and can change which is lowest.", "r²SCAN+U can choose the wrong magnetic order, or give one to a crystal that really has none.", "With a U, an order of the d orbitals can distort a crystal far more than it really does."], "caution": "Some of these results are doubtful; see the notes after them.", "structure": {"cell": {"a": 8.52, "b": 8.533, "c": 8.801, "alpha": 118.65, "beta": 90.06, "gamma": 119.77}, "sites": [["Cr", "1a", 0, 0, 0], ["W", "1a", 0.2103, 0.4232, 0.6429], ["W", "1a", 0.5, 0.9943, 0.4913], ["W", "1a", 0.7097, 0.4153, 0.1318], ["P", "1a", 0.1105, 0.4858, 0.3058], ["P", "1a", 0.3132, 0.2016, 0.8145], ["P", "1a", 0.3817, 0.2027, 0.3092], ["P", "1a", 0.6095, 0.9272, 0.8234], ["P", "1a", 0.8245, 0.9279, 0.3133], ["P", "1a", 0.8854, 0.4957, 0.8136], ["O", "1a", 0.0776, 0.5221, 0.7887], ["O", "1a", 0.1158, 0.3121, 0.1468], ["O", "1a", 0.139, 0.4957, 0.482], ["O", "1a", 0.1559, 0.0403, 0.8404], ["O", "1a", 0.2063, 0.0401, 0.148], ["O", "1a", 0.2618, 0.7043, 0.3382], ["O", "1a", 0.2823, 0.3613, 0.8091], ["O", "1a", 0.3454, 0.3297, 0.486], ["O", "1a", 0.3513, 0.0865, 0.6384], ["O", "1a", 0.4457, 0.0781, 0.3436], ["O", "1a", 0.4509, 0.7095, 0.7894], ["O", "1a", 0.5037, 0.3524, 0.9763], ["O", "1a", 0.5515, 0.3752, 0.2939], ["O", "1a", 0.5572, 0.9273, 0.6521], ["O", "1a", 0.5962, 0.0983, 0.9869], ["O", "1a", 0.6295, 0.8829, 0.3362], ["O", "1a", 0.7349, 0.2897, 0.6324], ["O", "1a", 0.7999, 0.9624, 0.845], ["O", "1a", 0.82, 0.7292, 0.2729], ["O", "1a", 0.8491, 0.9675, 0.1635], ["O", "1a", 0.8594, 0.4508, 0.9636], ["O", "1a", 0.8855, 0.6847, 0.8494], ["O", "1a", 0.9148, 0.4582, 0.2689], ["O", "1a", 0.9809, 0.1212, 0.4985]], "relaxed_in": "r²SCAN+U (U = 1 eV on Cr and 3 eV on W)", "starting_structure": "a calculated one from the Materials Project"}, "values": {"electron_mass_mₑ": 4.5, "electron_masses_by_direction_mₑ": {"at 17° from [10−1]": 2.4, "at 19° from [101]": 5.2, "at 4° from the normal to the ac plane": 18}, "electron_density_of_states_mass_mₑ": 3.9, "effective_density_of_conduction_states_at_300_K_per_cm3": 2e+20, "conduction_bottom_at": "zone-boundary point k = (0, 0.5, 0)", "distance_to_the_next_conduction_band_of_its_spin_eV": 0.07, "distance_to_the_conduction_bottom_of_the_other_spin_eV": 0.5, "hole_mass_mₑ": 17, "hole_masses_by_direction_mₑ": {"at 25° from the normal to the ac plane": 10, "at 13° from a": 24, "at 15° from the normal to the ab plane": 33}, "hole_density_of_states_mass_mₑ": 6.1, "effective_density_of_valence_states_at_300_K_per_cm3": 3.8e+20, "valence_top_at": "zone-boundary point k = (0.5, 0, −0.5)", "distance_to_the_next_valence_band_of_its_spin_eV": 0.1, "distance_to_the_valence_top_of_the_other_spin_eV": 0.92}, "ground_state": {"method": "r²SCAN+U", "program": "dft", "energy_above_hull_meV_per_atom": 4, "magnetic_order": "ferrimagnetic", "kind_of_order_is_decided_in_this_method": false}, "notes_on_the_results": {"notes": ["HSE06 puts the conduction bottom at Γ, so the electrons' masses may differ from these.", "The remaining notes are on the crystal's structure and ground state.", "The crystal's relaxation began in space group R3 with 34 atoms in the primitive cell, and didn't keep that symmetry.", "The magnetic order is undecided, since the lowest states are too close to rank with confidence."], "on_the_method": {"known_error": "We have no test on magnets or on bands as narrow as its electrons' and holes', whose masses depend strongly on the functional and the U, and whose real carriers often hop as small polarons."}}, "run_times": {"this_property": ["r²SCAN+U single point with band energies, 5 runs (34 atoms, 108 k-points, spin-polarised): from 2.0 min (bands at 48 k-points) to 6.7 min (bands at 300 k-points) on 16 vCPUs (AMD EPYC), summing to 20 min.", "BoltzTraP2, band interpolation and Boltzmann transport (34 atoms, 8 bands, 371 irreducible k-points): 6 s on 4 vCPUs (Intel Xeon).", "Together these used 5.2 vCPU-hours."]}}